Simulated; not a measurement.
{"formula": "Rb3AcBi2S6", "space_group": "C2/m", "property": "relaxed structure and formation energy", "method": {"name": "r²SCAN+rVV10", "program": "dft", "known_error": "On compounds with a large volume per atom in our tests, it missed measured formation enthalpies by 0.06 eV per atom and volumes by 1.7% on average."}, "notes": ["A learned potential took the relaxation's first steps, and DFT finished it. No distortion of lower symmetry was looked for, except any that an order of spins or orbitals brings, so the crystal may be unstable against one.", "The values with spin–orbit coupling rest on a further run, with no atom moved. All the others leave it out. In our tests on four compounds of Pb, formation energies lay 0.12 eV per atom below measured enthalpies on average without the coupling, and 0.03 below with it.", "The hull is built from a list of measured and predicted phases of these elements, in the same method. Most of those were relaxed by a learned potential and then loosely by DFT, which in a few left the potential's cell as it was.", "Without spin–orbit coupling, which lowers free atoms of Tl, Pb, Bi and Po, the cohesive energy is too high.", "A label such as Rb1 counts that element's sites, in the structure's order.", "The formation energy is relative to bcc Rb, rhombohedral Bi, fcc Ac and orthorhombic S₈.", "Our list of phases has no other structure of this formula, so none was compared.", "Actinium has no stable isotope, so this crystal is radioactive.", "Without spin–orbit coupling, the gap in r²SCAN+rVV10 of a compound of Pb, Bi or Po can be far wider than the real one, as it is in PbTe and Bi₂Te₃.", "With spin–orbit coupling a gap in r²SCAN+rVV10 is usually too narrow, so it needn't be nearer the real one than the gap without."], "values": {"formation_energy_eV_per_atom": -1.352, "energy_above_hull_meV_per_atom": 0, "cohesive_energy_eV_per_atom": 3.84, "band_gap_eV": 2.65, "gap_is_direct": true, "least_direct_gap_eV": 2.65, "density_g_per_cm3": 5.1, "volume_Å3_per_atom": 29.69, "magnetic_order": "none", "formation_energy_with_spin_orbit_eV_per_atom": -1.291, "band_gap_with_spin_orbit_eV": 2.0, "least_direct_gap_with_spin_orbit_eV": 2.0, "dimensions_of_bonding": 3, "is_polar": false, "nearest_neighbours_Å": {"Bi–S": 2.86, "Ac–S": 2.98, "Rb–S": 3.27}, "neighbours": {"Rb1": "6 S (2 at 3.27 and 4 at 3.36 Å) [RbS₆ octahedron, angles 78 to 102°]", "Rb2": "6 S (2 at 3.27, 2 at 3.36 and 2 at 3.37 Å) [RbS₆ octahedron, angles 77 to 102°]", "Bi": "6 S at 2.86 Å [BiS₆ octahedron, angles 85 to 93°]", "Ac": "6 S at 2.98 Å [AcS₆ octahedron, angles 85 to 95°]", "S1": "2 Bi at 2.86 Å, 1 Ac at 2.98 Å and 3 Rb (1 at 3.27 and 2 at 3.36 Å)", "S2": "2 Bi at 2.86 Å, 1 Ac at 2.98 Å and 3 Rb (1 at 3.27, 1 at 3.36 and 1 at 3.37 Å)"}, "lowest_mixture_of_other_formulas": [{"formula": "RbBiS2", "space_group": "R-3m", "share_of_atoms": 0.667, "formation_energy_eV_per_atom": -0.934, "structure_is_from": "the Materials Project"}, {"formula": "RbAcS2", "space_group": "R-3m", "share_of_atoms": 0.333, "formation_energy_eV_per_atom": -2.184, "structure_is_by_analogy": true}], "energy_above_that_mixture_meV_per_atom": -1}, "structure": {"cell": {"a": 7.329, "b": 12.695, "c": 8.039, "beta": 107.72}, "sites": [["Rb", "2a", 0, 0, 0], ["Rb", "4g", 0, 0.3343, 0], ["Bi", "4h", 0, 0.1667, 0.5], ["Ac", "2d", 0, 0.5, 0.5], ["S", "4i", 0.2223, 0, 0.7043], ["S", "8j", 0.2412, 0.327, 0.7045]], "relaxed_in": "r²SCAN+rVV10", "before_relaxation": {"source": "a calculated one from the Alexandria database", "space_group": "C2/m", "cell": {"a": 7.415, "b": 12.842, "c": 8.127, "beta": 107.71}, "sites": [["Rb", "2a", 0, 0, 0], ["Rb", "4g", 0, 0.3329, 0], ["Bi", "4h", 0, 0.1666, 0.5], ["Ac", "2d", 0, 0.5, 0.5], ["S", "4i", 0.2227, 0, 0.7016], ["S", "8j", 0.2394, 0.3277, 0.7014]]}}, "notes_on_the_results": {"notes": ["Through its 6 S, Bi shares edges with 3 Bi and 3 Ac. Through its 6 S, Ac shares edges with 6 Bi. That count leaves out Rb.", "No moments survive from a start with parallel spins.", "The band gap is direct, at the zone-boundary point k = (0, 0, 0.5). The valence bands are as high at a point near k = (0.04, 0, −0.29), to within 0.01 eV. Here k is in the reciprocal axes of the conventional cell."]}, "run_times": {"relaxation_and_ground_state": ["The learned potential PET-MAD, first guess at the structure, which DFT may not use (12 atoms): 16 s on 4 vCPUs (AMD EPYC).", "r²SCAN+rVV10 single point, 2 runs (12 atoms, 3×3×3 k-mesh): 33 s and 83 s (spin-polarised) on 4 vCPUs (Intel Xeon).", "r²SCAN+rVV10 single point (12 atoms, 108 k-points): 19 s on 16 vCPUs (Intel Xeon).", "r²SCAN+rVV10 relaxation (12 atoms, 3×3×3 k-mesh, 5 steps): 28 s on 16 vCPUs (AMD EPYC).", "r²SCAN+rVV10 single point with band energies (12 atoms, 30 k-points, bands at 76 k-points): 21 s on 16 vCPUs (Intel Xeon).", "r²SCAN+rVV10 single point with band energies (12 atoms, 30 k-points, bands at 23 k-points): 34 s on 4 vCPUs (Intel Xeon).", "r²SCAN+rVV10+SOC single point with band energies, 2 runs (12 atoms, 3×3×3 k-mesh): 59 s (bands at 11 k-points) and 6.9 min (with a search for the band edges over many further k-points) on 16 vCPUs (Intel Xeon).", "Together these used 2.6 vCPU-hours."]}}